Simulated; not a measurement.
{"material": "amorphous SiO₂/largely crystalline HfO₂ with an oxide layer of 50% W and 50% Zr, at 10.9×10¹⁴ cations/cm²", "family": "thinner and thicker dipole layers between amorphous silica and largely crystalline hafnia", "design": {"dopant": "Zr", "codopant": "W", "share": 50, "cations": 12}, "added_cations_1e14_per_cm2": {"W": 5.44, "Zr": 5.44}, "method": "Learned potentials made this structure. NEP89 quenched the two films, and PET-MAD relaxed them, and then, with every mass set to 25 u, melted the middle of the stack at 5000 K, held it at 3200 K for 4.5 ps, cooled it to 1400 K in 9 ps and then to 100 K, and relaxed it. r²SCAN at 500 eV (PAW, Γ point, dipole correction) then relaxed it for up to 12 steps, towards 0.12 eV/Å. Atoms tagged 0 stayed where the potentials put them, and those tagged 2 moved as one body. The undoped stacks' and crystalline oxides' values were calculated beforehand in the DFT code, with the same PAW files. A threshold shift is the vacuum step of a blank, which is the same stack with a layer of HfO₂, less this stack's. The blank's layer has as many cations as this one. What HSE06 adds to the blank is taken from a blank with eight. No cell was tested for whether bonds still join the silica to the hafnia.", "check_against_measurements": "At this dose the method failed its check. With La, Al and Y, mean shifts from the blank were 0.37 V off, where predicting no shift gives 0.29, though the three came out in the measured order. From the stack with no layer, which wasn't the check's zero, they were 0.20 V off. The measured values were interpolated or scaled from other doses, and the other elements and quantities are unchecked at this one. No measured shift was compared for W. No measured shift was compared for Zr.", "limits": "There is no silicon channel, gate metal or fixed charge, and the layer was put at the interface by hand. The potentials have no explicit long-range electrostatics. PET-MAD's energies favour large dipoles more than r²SCAN's do, so it probably exaggerates differences between layers. The slab's free faces can set its gap. The melt's height is fixed by an assumed volume for each oxide, which the added thickness mostly repeats.", "note": "This is one small glass. Its step scatters from glass to glass by 0.6 to 1.2 V, depending on the layer, so only the mean of many is a prediction. A state's shares are as the DFT code divides it among the atoms, and another division would give other shares.", "zero_of_the_shifts": "The blank only adds HfO₂ to HfO₂, which should shift nothing, yet its vacuum step lies 0.41 ± 0.05 V from that of the stack with no layer, for an unknown cause. So the zero of these shifts is unsure by about that much, and those from the blank were mostly more negative than the measured ones. This layer's mean shift is negative from the blank and positive from the stack with no layer, so the calculation doesn't show which way it moves a threshold.", "threshold_shift_of_all_cells_V": {"mean": -0.16, "standard_error": 0.068, "cells": 128, "mean_from_the_stack_with_no_layer": 0.25}, "r2SCAN": {"vacuum_step_hafnia_less_silica_eV": -1.075, "slab_gap_eV": 3.175, "highest_filled_state_shares": {"O": 0.96, "Si": 0.0, "Hf": 0.04, "W": 0.0, "Zr": 0.0}, "lowest_empty_state_shares": {"O": 0.4, "Si": 0.0, "Hf": 0.03, "W": 0.56, "Zr": 0.01}, "threshold_shift_V": 0.375, "largest_force_left_eV_per_angstrom": 0.12, "dopants": {"W": {"effective_coordination_number": 4.6, "oxygen_bond_angstrom": 1.84, "share_of_its_oxygens_on_Si": 0.15, "share_of_its_oxygens_on_Hf": 0.31}, "Zr": {"effective_coordination_number": 5.42, "oxygen_bond_angstrom": 2.086, "share_of_its_oxygens_on_Si": 0.26, "share_of_its_oxygens_on_Hf": 0.58}}, "Si_O_Si_bridges": 40, "oxygens_on_one_Si": 16, "O_O_bonds": 0}, "structure_from_the_learned_potentials": {"cell_angstrom": [10.5, 10.5, 32.0], "elements": "O O O O O O Si Si O Si Si O Si Si O O O Si O O O O O Si O Si O O O O O O Si O O Si Si Si O Si O O O O Si O O O Si O O Si Si Si O Si O O O Si O Si O O O Si O O O Si O O O Hf O Hf O O Hf O O O O O Hf Hf O O O O O O Hf O Hf O O O O Hf O O O O O O Hf Hf Hf Hf O O Hf O O O Hf Hf O O O Hf O O O Hf Hf Hf O Hf O O O Hf Hf O O Hf O O O O O Hf O W O O Zr O O O O O O Zr O Zr O W O O O O O O O O W O O O O O Zr W Zr Zr O O O O W W O O", "tags": "010010110101110000001111100001100101110110010101000011100010001111111111211221122212122212112112111122211112121122222122212122222121121112112111111111111111111111111111111111111111111111", "positions_angstrom": [[6.141, 8.973, 7.522], [0.458, 3.886, 13.166], [9.391, 1.949, 9.282], [10.166, 5.298, 6.476], [0.89, 7.802, 10.121], [6.963, 2.756, 8.634], [8.343, 3.211, 9.412], [9.82, 10.193, 12.7], [1.742, 6.793, 5.704], [4.884, 8.501, 10.354], [8.683, 5.002, 7.082], [9.058, 0.312, 11.369], [10.069, 3.336, 14.401], [3.645, 4.552, 16.975], [5.403, 3.307, 6.676], [3.148, 7.397, 7.88], [1.824, 9.548, 8.205], [3.17, 6.574, 6.476], [3.683, 3.306, 8.654], [4.172, 9.455, 9.271], [6.264, 2.067, 12.742], [6.464, 5.165, 16.205], [8.871, 7.199, 10.837], [3.392, 3.296, 10.28], [4.306, 6.976, 10.397], [0.199, 6.823, 6.226], [8.494, 9.266, 6.798], [4.538, 7.1, 5.747], [6.724, 8.22, 5.226], [3.67, 1.827, 10.875], [2.764, 5.23, 12.984], [7.877, 6.436, 6.86], [0.592, 8.653, 8.792], [1.974, 3.93, 10.853], [10.077, 9.801, 9.275], [9.05, 0.418, 9.758], [10.41, 7.432, 11.363], [5.572, 8.78, 13.179], [7.638, 0.006, 9.036], [7.325, 7.34, 11.182], [5.03, 7.687, 14.192], [3.407, 5.007, 6.727], [8.854, 4.558, 8.655], [0.53, 6.053, 11.884], [5.357, 8.448, 6.165], [6.96, 7.991, 12.643], [4.016, 9.436, 6.507], [3.555, 4.773, 15.391], [8.147, 7.855, 6.016], [7.968, 3.675, 6.396], [6.979, 1.038, 6.689], [7.304, 10.127, 7.509], [3.875, 4.423, 13.848], [5.19, 5.633, 10.16], [8.736, 10.365, 13.867], [4.506, 4.257, 7.643], [0.11, 7.644, 7.628], [5.345, 5.358, 8.556], [6.492, 8.283, 10.148], [3.329, 9.028, 7.955], [9.567, 7.525, 5.248], [6.842, 2.643, 7.024], [8.073, 3.541, 10.946], [3.681, 2.847, 13.534], [4.678, 9.191, 11.823], [6.419, 3.592, 16.614], [4.573, 4.313, 10.847], [4.927, 3.553, 17.364], [6.605, 5.854, 10.991], [1.434, 4.753, 12.193], [10.285, 8.642, 12.421], [0.43, 2.147, 15.069], [10.27, 3.425, 26.772], [5.047, 6.231, 22.628], [1.373, 7.761, 20.884], [10.268, 10.116, 25.246], [5.019, 8.997, 24.959], [10.312, 7.609, 22.934], [8.481, 6.426, 22.664], [5.018, 6.275, 24.76], [5.019, 3.746, 24.95], [6.767, 3.426, 26.769], [3.285, 10.368, 23.132], [8.518, 9.001, 24.953], [3.053, 3.871, 21.13], [6.768, 4.864, 25.24], [10.271, 6.232, 26.711], [10.266, 0.982, 26.723], [9.922, 1.012, 17.714], [1.518, 8.996, 24.954], [10.29, 5.088, 23.018], [6.803, 5.178, 23.117], [1.518, 7.523, 26.343], [6.705, 2.387, 22.416], [6.571, 6.405, 14.686], [8.519, 3.751, 24.957], [8.456, 10.277, 21.32], [3.601, 8.127, 19.487], [8.407, 4.859, 21.213], [7.265, 1.108, 14.343], [5.026, 1.025, 24.762], [8.518, 6.278, 24.757], [3.266, 8.672, 26.774], [10.274, 10.392, 23.113], [5.112, 4.255, 21.607], [3.336, 7.596, 22.609], [6.842, 8.971, 21.603], [1.518, 2.277, 26.348], [10.196, 9.09, 21.522], [5.018, 7.525, 26.346], [3.149, 5.097, 23.006], [6.367, 2.598, 15.366], [10.271, 4.862, 25.24], [3.269, 6.229, 26.715], [1.523, 6.273, 24.757], [10.267, 8.673, 26.77], [3.268, 10.11, 25.245], [3.222, 9.082, 21.282], [6.768, 6.232, 26.714], [6.769, 8.674, 26.772], [8.52, 1.03, 24.762], [1.533, 1.261, 22.633], [1.52, 3.744, 24.953], [7.092, 0.03, 16.104], [3.27, 3.423, 26.77], [3.27, 4.862, 25.24], [8.518, 7.528, 26.342], [5.02, 2.278, 26.344], [3.271, 0.981, 26.715], [8.479, 1.275, 22.634], [1.515, 1.023, 24.765], [8.519, 7.797, 21.141], [6.761, 10.399, 23.162], [6.769, 10.116, 25.247], [10.218, 3.761, 21.324], [6.359, 8.108, 18.144], [1.038, 9.976, 15.87], [8.519, 2.278, 26.349], [1.412, 8.353, 17.996], [10.192, 2.404, 22.875], [6.773, 0.983, 26.722], [5.046, 10.112, 21.218], [5.414, 4.883, 13.525], [1.483, 6.456, 22.595], [4.695, 0.85, 17.82], [3.284, 1.786, 18.029], [1.276, 5.19, 20.887], [6.396, 5.134, 19.619], [8.375, 1.715, 18.794], [6.786, 7.676, 23.096], [10.286, 9.668, 19.542], [3.387, 2.345, 22.565], [8.629, 5.916, 17.846], [7.405, 7.903, 15.755], [2.761, 1.509, 16.059], [2.081, 6.704, 19.211], [7.939, 5.533, 13.562], [5.003, 1.118, 22.662], [1.387, 2.634, 21.082], [6.774, 3.841, 20.886], [9.356, 8.959, 17.192], [3.082, 0.189, 13.802], [0.658, 0.472, 13.151], [8.618, 2.809, 13.838], [5.598, 7.366, 20.98], [3.723, 6.021, 17.686], [6.484, 2.533, 19.749], [9.922, 3.639, 18.995], [9.827, 4.756, 17.556], [7.586, 10.384, 18.624], [1.96, 0.55, 18.38], [0.798, 5.723, 17.866], [3.613, 5.625, 20.16], [3.608, 2.488, 19.697], [7.185, 3.961, 12.644], [1.664, 0.747, 14.824], [4.383, 1.243, 12.648], [5.196, 6.735, 19.072], [9.855, 4.338, 15.708], [5.801, 10.29, 13.702], [2.493, 3.585, 17.572], [1.57, 10.266, 21.285], [7.545, 9.142, 17.134], [0.439, 9.882, 17.924], [7.744, 3.165, 17.485], [8.728, 2.362, 20.791]]}, "structure_after_r2SCAN": {"cell_angstrom": [10.5, 10.5, 32.0], "elements": "O O O O O O Si Si O Si Si O Si Si O O O Si O O O O O Si O Si O O O O O O Si O O Si Si Si O Si O O O O Si O O O Si O O Si Si Si O Si O O O Si O Si O O O Si O O O Si O O O Hf O Hf O O Hf O O O O O Hf Hf O O O O O O Hf O Hf O O O O Hf O O O O O O Hf Hf Hf Hf O O Hf O O O Hf Hf O O O Hf O O O Hf Hf Hf O Hf O O O Hf Hf O O Hf O O O O O Hf O W O O Zr O O O O O O Zr O Zr O W O O O O O O O O W O O O O O Zr W Zr Zr O O O O W W O O", "tags": "010010110101110000001111100001100101110110010101000011100010001111111111211221122212122212112112111122211112121122222122212122222121121112112111111111111111111111111111111111111111111111", "positions_angstrom": [[6.141, 8.973, 7.522], [0.551, 3.828, 13.154], [9.391, 1.949, 9.282], [10.166, 5.298, 6.476], [0.916, 7.786, 10.103], [6.963, 2.756, 8.634], [8.342, 3.208, 9.411], [9.849, 10.133, 12.672], [1.742, 6.793, 5.704], [4.93, 8.502, 10.329], [8.683, 5.002, 7.082], [9.065, 0.275, 11.367], [10.183, 3.235, 14.376], [3.914, 4.319, 16.98], [5.403, 3.307, 6.676], [3.148, 7.397, 7.88], [1.824, 9.548, 8.205], [3.17, 6.574, 6.476], [3.683, 3.306, 8.654], [4.172, 9.455, 9.271], [6.342, 1.927, 12.713], [6.762, 5.199, 16.112], [8.921, 7.153, 10.818], [3.438, 3.273, 10.281], [4.342, 6.984, 10.4], [0.199, 6.823, 6.226], [8.494, 9.266, 6.798], [4.538, 7.1, 5.747], [6.724, 8.22, 5.226], [3.744, 1.795, 10.838], [2.847, 5.158, 13.033], [7.877, 6.436, 6.86], [0.592, 8.653, 8.792], [2.028, 3.898, 10.868], [10.077, 9.801, 9.275], [9.053, 0.416, 9.759], [10.459, 7.38, 11.35], [5.596, 8.728, 13.158], [7.638, 0.006, 9.036], [7.369, 7.315, 11.139], [5.026, 7.577, 14.08], [3.407, 5.007, 6.727], [8.854, 4.558, 8.655], [0.627, 6.028, 11.888], [5.357, 8.448, 6.165], [7.003, 7.96, 12.614], [4.016, 9.436, 6.507], [3.736, 4.548, 15.407], [8.147, 7.855, 6.016], [7.968, 3.675, 6.396], [6.979, 1.038, 6.689], [7.304, 10.127, 7.509], [3.98, 4.31, 13.835], [5.214, 5.627, 10.161], [8.777, 10.258, 13.855], [4.506, 4.257, 7.643], [0.11, 7.644, 7.628], [5.345, 5.358, 8.556], [6.538, 8.288, 10.124], [3.329, 9.028, 7.955], [9.567, 7.525, 5.248], [6.842, 2.643, 7.024], [8.07, 3.512, 10.947], [3.765, 2.745, 13.486], [4.752, 9.216, 11.795], [6.715, 3.633, 16.519], [4.598, 4.308, 10.845], [5.328, 3.592, 17.394], [6.64, 5.853, 10.936], [1.52, 4.72, 12.211], [10.32, 8.589, 12.403], [0.551, 2.054, 15.06], [10.349, 3.032, 26.688], [5.055, 5.897, 22.559], [1.447, 7.358, 20.812], [10.347, 9.722, 25.162], [5.098, 8.604, 24.875], [10.379, 7.234, 22.861], [8.59, 6.049, 22.586], [5.097, 5.882, 24.676], [5.098, 3.352, 24.866], [6.845, 3.033, 26.685], [3.393, 9.996, 23.054], [8.597, 8.608, 24.869], [3.129, 3.509, 21.042], [6.847, 4.471, 25.156], [10.35, 5.838, 26.627], [10.345, 0.589, 26.639], [10.126, 0.753, 17.652], [1.596, 8.602, 24.87], [10.376, 4.706, 22.954], [6.869, 4.766, 22.947], [1.596, 7.13, 26.259], [6.86, 2.01, 22.244], [6.664, 6.388, 14.555], [8.598, 3.357, 24.873], [8.54, 9.809, 21.288], [3.615, 7.847, 19.369], [8.543, 4.411, 21.184], [7.331, 0.994, 14.355], [5.105, 0.631, 24.678], [8.597, 5.885, 24.673], [3.344, 8.278, 26.689], [10.378, 10.003, 23.017], [5.118, 3.899, 21.579], [3.364, 7.223, 22.597], [6.908, 8.598, 21.561], [1.597, 1.883, 26.264], [10.289, 8.694, 21.426], [5.097, 7.132, 26.262], [3.204, 4.722, 22.942], [6.575, 2.666, 15.25], [10.349, 4.469, 25.156], [3.348, 5.836, 26.631], [1.602, 5.88, 24.673], [10.346, 8.28, 26.686], [3.347, 9.717, 25.161], [3.35, 8.701, 21.243], [6.846, 5.839, 26.63], [6.848, 8.281, 26.688], [8.598, 0.637, 24.678], [1.643, 0.86, 22.563], [1.599, 3.35, 24.869], [7.217, 0.039, 16.152], [3.348, 3.03, 26.686], [3.348, 4.468, 25.156], [8.596, 7.135, 26.258], [5.099, 1.885, 26.26], [3.35, 0.588, 26.63], [8.617, 0.866, 22.531], [1.593, 0.63, 24.681], [8.573, 7.366, 21.056], [6.834, 10.028, 23.086], [6.848, 9.723, 25.163], [10.355, 3.321, 21.26], [6.45, 7.976, 18.187], [1.094, 9.772, 15.748], [8.598, 1.884, 26.265], [1.407, 7.96, 17.849], [10.31, 2.029, 22.864], [6.852, 0.59, 26.638], [5.132, 9.813, 21.14], [5.509, 4.794, 13.503], [1.542, 6.06, 22.522], [4.846, 0.675, 17.655], [3.364, 1.429, 17.995], [1.36, 4.779, 20.827], [6.478, 5.056, 19.753], [8.63, 1.541, 18.711], [6.857, 7.258, 23.015], [10.402, 9.337, 19.454], [3.481, 1.981, 22.499], [8.827, 5.811, 17.929], [7.317, 7.931, 15.684], [2.814, 1.266, 16.054], [2.14, 6.352, 19.119], [8.029, 5.49, 13.463], [5.118, 0.792, 22.575], [1.512, 2.22, 21.011], [6.82, 3.679, 20.9], [9.379, 8.765, 17.091], [3.124, 0.079, 13.72], [0.684, 0.423, 13.098], [8.759, 2.677, 13.787], [5.469, 7.175, 20.976], [3.827, 5.808, 17.647], [6.821, 2.439, 19.663], [9.994, 3.382, 18.985], [9.839, 4.51, 17.526], [7.737, 10.232, 18.622], [2.13, 0.085, 18.3], [0.947, 5.272, 17.811], [3.682, 5.31, 20.1], [3.751, 2.076, 19.67], [7.292, 3.825, 12.712], [1.719, 0.596, 14.765], [4.462, 1.148, 12.584], [5.238, 6.575, 19.013], [9.926, 4.262, 15.639], [5.832, 10.199, 13.768], [2.838, 3.269, 17.582], [1.684, 9.859, 21.22], [7.584, 9.057, 17.134], [0.528, 9.54, 17.828], [8.067, 3.158, 17.344], [9.14, 1.722, 20.67]]}, "run_times": ["melt and quench of 2 cells with the learned potential PET-MAD, 64 runs (186 atoms): 4,592 to 6,851 s each on 4 vCPUs (AMD EPYC).", "r²SCAN relaxation, 128 runs (186 atoms): 148 to 1,033 s each on 16 vCPUs (AMD EPYC, Intel Xeon).", "HSE06 single point, 4 runs (186 atoms): 611 to 1,264 s each on 16 vCPUs (AMD EPYC, Intel Xeon)."]}